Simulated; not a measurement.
{"step": "Ru(acac)2(CO)2* + O* → Ru(CH3C(O)CHC(CH2)O)(acac)(CO)2* + OH*", "covered_by": "O*, 8 in the cell, or 5.0 a nm²", "abbreviations": {"acac": "acetylacetonate, C5H7O2"}, "face": "Ru(0001)", "about": "Part of a network of reactions for the thermal atomic layer deposition of Ru on itself. The slab was cut from the crystal at rev-vdW-DF2's lattice (a = 2.711, c = 4.276 Å), and is 6.4 Å thick, with its lowest 50% of atoms held. In rev-vdW-DF2's tests of this slab with Cl, CO and an adatom, a finer k-mesh than the energies' moved an energy of adsorption by up to 0.01 eV (0.5%), a wider cell (where the site was the same) by 0.01 eV (0.6%), and more held layers by 0.07 eV (3.3%), where the percentages are of those energies' mean size.", "method": "Plane-wave PAW DFT in our DFT code. rev-vdW-DF2 made the structures and vibrations, from starts that learned potentials proposed, and r²SCAN+rVV10, optB88-vdW and RPBE are single points on those structures. optB88-vdW is close kin to rev-vdW-DF2, so their agreement shows little. RPBE has no dispersion, so it binds large fragments too weakly, to the slab and to each other. A star marks what is adsorbed. Energies are electronic, with no zero-point energy unless they say so. PET-MAD ran with D3 dispersion. The slab is Ru100, with its lowest 50 atoms held, in a cell of 1.59 nm² by 27.5 Å, with a dipole correction. Its k-mesh is 2×2 shifted for structures and 3×3 shifted for energies, which are extrapolated from a Gaussian smearing of 0.2 eV. Each energy had a search for lower electronic states. rev-vdW-DF2's also tested for a magnet, and the other methods have spin only where it found one. In a bond or a structure the slab's atoms are marked (s) and the layer's (l), and z is from the slab's highest atom under the layer alone. Atoms count as bonded within 1.22 times the sum of their covalent radii plus 0.1 Å, and hollows of different stacking aren't told apart. Wavenumbers are with the slab held still, so by the reduced mass the stretch of a bond to one of its atoms is too low, by up to about half where that atom is much the lighter. The layer is held still too, so the stretch of a heavy atom's bond to one of its light atoms can be several times too low. The layer's copies are spectators, and whatever the equation names is added to them. Every structure has that same count, which stay whole on the slab but are arranged anew, and its energy is taken against the layer alone, as its own search arranged it, which needn't be the lowest way. What is added can squeeze the spectators into the rest of a small cell, which can cost more than on a wide face at this coverage. Only a metal atom that is added, bare or in a complex, may bond to spectators, and not if one of its ligands is their like. Any other bond to one counts as another species, and so as another step. Whether such a layer would form, or last at a process's temperature, isn't tested here. Each reactant and product is at its lowest found, in a cell of its own with the whole layer. But Ru(acac)2(CO)2* was sought by landing the free molecule, so a lower form may lie behind a barrier. A path may pass through such a form, and the values still count from the given one.", "the_layer_alone_in_rev-vdW-DF2": {"copies_by_their_bonds": {"O to 3 Ru": 8}}, "search": "The learned potential PET-MAD began 18 scans and 40 guesses with the bonds half made, tried tops in 64 further arrangements of the spectators, and refined the lowest. DFT tried 3 of its lowest paths, and a lower one may exist. Moves between sites, of the spectators too, are taken to be faster than the step.", "known_errors": ["Against 15 barriers of small molecules on Ru, Rh, Ir and NiAl, derived from measurements (three are those of functionals that match molecular beams, one of them RPBE), the mean absolute error was 0.41 eV (46% of the mean size) in rev-vdW-DF2, 0.50 (55%) in r²SCAN+rVV10, 0.35 (39%) in optB88-vdW and 0.16 (18%) in RPBE. On average rev-vdW-DF2 put the 7 from the gas 0.56 eV (77%) too low, the 5 splittings on the surface 0.29 eV (31%) too low and the 3 recombinations 0.28 eV (22%) too high. In rev-vdW-DF2, 29 differences between them of over 0.2 eV (0.87 on average) were 58% off, and 86% had the right sign. So rev-vdW-DF2 missed our pass mark (0.2 eV and 25%, with differences under 50% off and 85% right in sign). RPBE met it. Trends between faces are barely tested. No measured case had a halogen, a precursor or a large ligand, or was on Mo or a silicide.", "In all 26 whole reactions that were checked against tabulated enthalpies (of metal halides, carbonyls and RuO₄), all four methods put the way from the gaseous precursor to the film too far uphill, by a mean 1.6 to 1.9 eV a molecule (47% to 57% of the mean size). Their spread doesn't show this error, and how it's shared among the steps is unknown.", "That check is of clean faces. Among spectators only two values were checked, water's binding among O on Ru and CO's barrier to burning among O on Rh (with 0.44 of a layer, against the measured 0.5), and the mean absolute error was 0.18 eV (20% of the mean size) in rev-vdW-DF2, 0.33 (37%) in r²SCAN+rVV10, 0.18 (21%) in optB88-vdW and 0.27 (30%) in RPBE. These are too few for a pass.", "A lower arrangement may exist. A fragment that is no step's reactant has seldom had such a start.", "Of 161 random states and tops on covered faces, a search twice as long from another seed found one lower by over 0.1 eV for 29 (18%), by 1.12 eV at most, and only a higher one for 25. It found one for 1 of the 2 that had none.", "In 14 random cases with no spin in the narrower cells, VASP's r²SCAN+rVV10 gave the saddles' heights over their two ends within 0.008 eV of this program's on average (1.0% of their mean size), and 0.04 eV at worst."], "outcome": "The top is a saddle that was converged on DFT's forces, with a negative curvature along its mode. DFT relaxations from its two sides gave the structures before and after it. Those could stop at 0.05 eV/Å, so either may be a shelf and no true minimum.", "top_above_the_reactants_eV": {"covered": {"rev-vdW-DF2": 1.0, "r²SCAN+rVV10": 1.11, "optB88-vdW": 0.94, "RPBE": 0.83, "range": "0.28 eV, 29% of their mean size (0.17 eV without RPBE)"}, "clean": {"rev-vdW-DF2": 1.19, "r²SCAN+rVV10": 1.36, "optB88-vdW": 1.12, "RPBE": 1.0}}, "rise_of_the_top_from_the_clean_face_eV": {"rev-vdW-DF2": 0.67, "r²SCAN+rVV10": 0.73, "optB88-vdW": 0.66, "RPBE": 0.92, "range": "0.26 eV, 35% of their mean size (0.07 eV without RPBE)", "signs": "agree"}, "rates": {"about": "By transition-state theory, at kT/h over the highest in free energy of the top and the two sides, with no tunnelling, diffusion or count of equivalent paths. Where two fragments meet, a constant is per site, and is to be multiplied by both coverages. The adsorbate's atoms vibrate harmonically on a rigid slab, with imaginary modes and those under 50 cm⁻¹ raised to that, which understates the entropy of what is loosely bound. They leave out the layer's own vibrations and the entropy of its arrangements. The products apart have no energy here, so no rise to them is counted.", "°C": [200, 300, 400], "forward": {"rev-vdW-DF2_zero_point_change_to_the_top_eV": -0.12, "rev-vdW-DF2_prefactor_over_the_top_at_300_°C_per_s": "8.7e+12", "log10_rate_constant_per_s": {"rev-vdW-DF2": [3.5, 5.2, 6.4], "r²SCAN+rVV10": [2.4, 4.3, 5.6], "optB88-vdW": [4.1, 5.7, 6.8], "RPBE": [5.4, 6.7, 7.7], "range": [3.0, 2.4, 2.1], "range_without_RPBE": [1.7, 1.4, 1.2]}}}, "in_rev-vdW-DF2": {"apart": {"Ru(acac)2(CO)2*": "Ru to 1 Ru; O to 1 Ru (×3); C to 1 Ru (×2); H to 1 Ru", "O*": "O to 3 Ru"}, "along_the_path": {"before": {"eV_against_the_top_on_the_structures_mesh": -0.85, "parting_C11–H12_Å": 1.1, "forming_H12–O34_Å": 2.27, "bonded": "Ru to 1 Ru; C to 1 Ru (×4); O to 1 Ru (×3); O to 3 Ru"}, "top": {"eV_against_the_top_on_the_structures_mesh": 0.0, "parting_C11–H12_Å": 1.43, "forming_H12–O34_Å": 1.18, "bonded": "Ru to 1 Ru; O to 1 Ru (×3); C to 1 Ru; C to 2 Ru; O to 3 Ru"}, "after": {"eV_against_the_top_on_the_structures_mesh": -0.19, "parting_C11–H12_Å": 2.12, "forming_H12–O34_Å": 0.99, "bonded": "Ru to 1 Ru; C to 1 Ru (×3); O to 1 Ru (×3); O to 3 Ru"}}, "at_the_top": {"bonds_to_the_slab_Å": {"Ru1–Ru(s)": [2.9], "O7–Ru(s)": [2.1], "C8–Ru(s)": [2.24], "O15–Ru(s)": [2.15], "C32–Ru(s)": [1.94, 2.53], "O33–Ru(s)": [2.27], "O34–Ru(s)": [2.1, 2.11, 2.13]}, "own_bonds_Å": {"C2–C6": 1.51, "Ru1–O7": 2.14, "C6–O7": 1.35, "C6–C8": 1.43, "C8–C10": 1.45, "C10–C11": 1.4, "Ru1–O15": 2.18, "C10–O15": 1.34, "C16–C20": 1.5, "Ru1–O21": 2.07, "C20–O21": 1.29, "C20–C22": 1.4, "C22–C24": 1.41, "C24–C25": 1.5, "Ru1–O29": 2.04, "C24–O29": 1.28, "Ru1–C30": 1.84, "C30–O31": 1.16, "Ru1–C32": 2.08, "C32–O33": 1.22, "H12–O34": 1.18}, "bader_charge_e": -1.28, "bader_charges_e": {"Ru1": 1.24, "C2": -0.02, "C6": 0.53, "O7": -1.05, "C8": -0.12, "C10": 0.62, "C11": -0.16, "O15": -1.1, "C16": 0.02, "C20": 0.73, "O21": -1.08, "C22": -0.04, "C24": 0.75, "C25": 0.02, "O29": -1.05, "C30": 0.98, "O31": -1.09, "C32": 0.59, "O33": -1.08, "O34": -0.96}, "work_function_eV": {"the_layer_alone": 5.69, "with_it": 4.31}, "wavenumbers_cm-1": "1131i 27 40 50 58 63 77 86 95 99 108 113 145 150 160 162 178 198 217 223 236 248 251 256 268 283 301 320 356 372 379 395 399 404 426 436 441 503 515 533 540 555 561 598 601 622 628 638 650 661 676 770 828 880 883 898 930 940 949 966 998 1002 1010 1016 1022 1123 1178 1185 1186 1260 1263 1289 1322 1333 1345 1347 1389 1401 1405 1412 1420 1421 1426 1444 1504 1515 1538 1544 1999 2897 2953 2954 2965 3009 3012 3013 3015 3032 3053 3057 3116 3116", "to_the_nearest_spectators_Å": ["H5–O(l) 2.41", "H4–O(l) 2.82", "H13–O(l) 3.17"], "structure_Å": "Ru1 0.00 0.00 2.80; C2 4.19 0.54 2.69; H3 3.99 0.61 3.78; H4 5.13 0.00 2.55; H5 4.27 1.58 2.32; C6 3.00 -0.19 2.11; O7 1.90 0.57 2.00; C8 2.99 -1.62 2.20; H9 3.91 -2.05 2.63; C10 1.79 -2.38 2.51; C11 1.87 -3.57 3.25; H12 2.60 -4.37 2.32; H13 0.93 -4.08 3.49; H14 2.67 -3.63 4.00; O15 0.61 -1.95 2.03; C16 2.02 -1.31 6.43; H17 2.16 -0.34 6.92; H18 2.97 -1.57 5.93; H19 1.79 -2.07 7.19; C20 0.93 -1.19 5.40; O21 1.25 -0.48 4.38; C22 -0.29 -1.85 5.58; H23 -0.39 -2.49 6.46; C24 -1.40 -1.78 4.72; C25 -2.60 -2.64 4.96; H26 -3.51 -2.04 4.91; H27 -2.66 -3.38 4.13; H28 -2.55 -3.18 5.91; O29 -1.52 -1.02 3.70; C30 -0.33 1.64 3.57; O31 -0.50 2.64 4.11; C32 -1.71 0.48 1.72; O33 -2.87 0.62 2.08; O34 3.19 -4.83 1.41; Ru(s) -0.73 0.56 0.05; Ru(s) 1.94 0.64 -0.10; Ru(s) 3.27 -1.66 -0.02; Ru(s) 0.61 -1.76 -0.11; Ru(s) -3.44 0.62 -0.11; Ru(s) 3.26 -6.36 -0.04; Ru(s) 2.02 -4.10 -0.17; Ru(s) 4.59 -4.10 -0.02; O(l) 4.74 3.64 1.18; O(l) 7.42 -0.87 1.15; O(l) -0.67 -5.65 1.24"}}, "notes": ["Some of the clean face's values are from a cell of another width."], "run_times": ["a search for a fragment's layers with the learned potential PET-MAD (137 atoms): 3,325 s on 16 vCPUs (AMD EPYC).", "anneals by molecular dynamics, and relaxations with a learned potential, and not DFT (108 atoms): 91 s on one shared H100.", "relaxations with a learned potential, and not DFT (108 atoms): 1 s on one shared H100.", "rev-vdW-DF2 relaxation of a slab in our DFT code, 4 runs (108 atoms): 76 to 169 s each on 16 vCPUs (AMD EPYC).", "rev-vdW-DF2 single point on a slab in our DFT code, with a search for lower electronic states, 3 runs (108 atoms): 48 to 780 s each on 16 vCPUs (AMD EPYC).", "a search for a fragment's poses with the learned potential PET-MAD (133 atoms): 1,183 s on 16 vCPUs (AMD EPYC).", "a search for a step's saddles with the learned potential PET-MAD, 2 runs (134 to 142 atoms): 1,104 to 1,828 s each on 16 vCPUs (AMD EPYC).", "a search for a fragment's poses among spectators with the learned potential PET-MAD (141 atoms): 571 s on 16 vCPUs (Intel Xeon).", "rev-vdW-DF2 search for a saddle and its ends in our DFT code, with the learned potential PET-MAD choosing the steps (142 atoms): 4,304 s on 16 vCPUs (Intel Xeon).", "r²SCAN+rVV10 single point on a slab in our DFT code, with a search for lower electronic states, 2 runs (108 to 142 atoms): 284 to 929 s each on 16 vCPUs (AMD EPYC, Intel Xeon).", "optB88-vdW single point on a slab in our DFT code, with a search for lower electronic states, 2 runs (108 to 142 atoms): 93 to 494 s each on 16 vCPUs (AMD EPYC, Intel Xeon).", "RPBE single point on a slab in our DFT code, with a search for lower electronic states, 2 runs (108 to 142 atoms): 75 to 279 s each on 16 vCPUs (AMD EPYC, Intel Xeon).", "a run of our DFT code that needed more memory (142 atoms): 513 s on 16 vCPUs (Intel Xeon).", "rev-vdW-DF2 single point on a slab in our DFT code, with a search for lower electronic states (142 atoms): 521 s on 32 vCPUs (AMD EPYC).", "rev-vdW-DF2 force constants of an adsorbate by finite differences in our DFT code, 6 runs (142 atoms): 1,407 to 2,727 s each on 16 vCPUs (AMD EPYC, Intel Xeon)."]}